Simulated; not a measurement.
{"formula": "ScPdCuSn", "space_group": "F-43m", "property": "optical response and colour of a metal", "method": {"name": "r²SCAN", "program": "dft", "known_error": "In our tests on 21 metals, its reflectance near 633 nm missed the measured one by 4 percentage points in the median, but by 19 to 28 in copper, TiN and AuAl₂, and in an earlier test by 38 in VN."}, "notes": ["The spectrum is that of independent particles, without local fields or spin–orbit coupling. The free electrons' damping isn't calculated, but taken as 0.1 eV. The transitions between bands are smeared by 0.1 eV, and their lifetimes, which would smooth peaks and dips, are left out.", "A reflectance is a flat surface's at normal incidence, and the colour is that of its mirror reflection in daylight. They and ε are means over polarisations. The film is free-standing and has that mean ε, and the sunlight is AM1.5G. The sphere is far smaller than the wavelength, and a value for a range is a mean over photon energy. The dip is the lowest clear local minimum from 390 to 750 nm, and its place is only rough.", "r²SCAN puts the filled d bands of Cu too high, so any transitions from them begin too low, in a true metal by some tenths of an eV.", "The lowest plasmon is taken as the first energy at which ε₁ rises through zero with an ε₂ under 2, or under 5 if that zero is sharp. The strongest peak of energy loss can lie far higher. Over 8 eV ε₁ often grazes zero, so the plasmon can be many eV wide, and another zero could have counted. Its energy hasn't been tested against measurement."], "structure": {"cell": {"a": 6.465}, "sites": [["Sc", "4a", 0, 0, 0], ["Pd", "4c", 0.25, 0.25, 0.25], ["Cu", "4d", 0.75, 0.75, 0.75], ["Sn", "4b", 0.5, 0.5, 0.5]], "relaxed_in": "r²SCAN", "starting_structure": "a calculated one from the Open Quantum Materials Database"}, "values": {"unscreened_plasma_energy_of_free_electrons_eV": 4.25, "lowest_plasmon_eV": 13.39, "interband_onset_eV": null, "reflectance_percent": {"450 nm": 39, "550 nm": 54, "633 nm": 66, "650 nm": 66}, "permittivity_at_633_nm": {"ε1": -10, "ε2": 25}, "dip_in_reflectance": {"wavelength_nm": 480, "reflectance_percent": 35}, "interband_ε2": {"0.5 eV": 23, "0.75 eV": 14, "1 eV": 10, "1.25 eV": 11, "1.5 eV": 25, "2 eV": 22, "3 eV": 11, "5 eV": 12}, "plasmonic_quality_−ε1/ε2_at_633_nm": 0.39, "colour_CIELAB": {"L*": 79, "a*": 5, "b*": 18, "C*": 19}, "sunlight_absorbed_by_an_opaque_piece_percent": 48, "daylight_through_a_10_nm_film_percent": 30, "absorption_of_a_small_sphere_in_water_um2_per_um3": {"400 to 700 nm": 17, "700 to 1350 nm": 4.1}, "mean_interband_ε2_from_800_to_2500_nm": 15}, "ground_state": {"method": "r²SCAN", "program": "dft", "energy_above_hull_meV_per_atom": 46, "magnetic_order": "none"}, "notes_on_the_results": {"notes": ["The mean ε₁ first rises through zero at 0.94 eV, but with an ε₂ of 13 that is too damped to count as a plasmon. The lowest zero that is sharp, or has little loss, is the plasmon at 13.39 eV.", "Up to 8 eV, the mean ε₂ of the transitions between bands has local peaks of 24 at 0.5 eV, 39 at 1.7 eV and 15 at 3.6 eV. It is already over 1 at 0.3 eV, the lowest energy that is looked at, so no onset is given. A clear window, in which it stays under 1 just above the plasmon, is looked for only where the plasmon lies under 5 eV.", "Between 0.5 and 5 eV, a small sphere of it in water absorbs with its most prominent peak at 2.48 eV, where its cross-section for each volume is 26 μm² per μm³ and ε is −0.58 + 9.3i. By 5 eV that cross-section has risen further, to 42. The sphere's plasmon needs ε₁ near −3.5 and a small ε₂."]}, "run_times": {"this_property": ["r²SCAN single point with independent-particle optics (4 atoms, 1,024 k-points, 63 bands, k·p interpolation between the k-points): 31 s on 4 vCPUs (AMD EPYC)."]}}